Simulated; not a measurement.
{"formula": "Cs2KSn2Cl7", "space_group": "I4/mmm", "property": "orbital make-up of the electronic states", "method": {"name": "r²SCAN+rVV10, with Löwdin's projections of the states", "program": "our DFT code", "known_error": "In our tests on 61 crystals, our DFT code and VASP agreed within 0.05 eV on a centre and 1 point on a share nine times in ten, but another choice of orbitals often changes a share by 10 to 60% of itself, and typically moves a centre by 0.1 eV, or by 0.3 for an early metal's d and 0.7 for a metal's p."}, "notes": ["Our DFT code projects the states on free atoms' orbitals, made orthogonal by Löwdin's method, and our own script averages over energy, so counts and shares are approximate.", "A shell's centre is the mean energy of the middle 80% of its filled states, over all its element's atoms, and its marks are the means around their 10% and 90% points. Its count includes its share of the bonds, so a formally empty shell has one too.", "Energies are from the valence-band top, and states are counted down to −17 eV. A shell may have gaps between its marks, so its centre is a mean and needn't be a level. Weight in a distant band can pull a mark far out, and the centre too.", "The shares of the highest filled and the lowest empty state are means over any states that are degenerate with them. Those within 0.3 eV can differ, since a flatter band nearby can outweigh that state.", "The rest of the states lies in shells that aren't named, such as most elements' outer s, or in no orbital, as between the atoms. Most metals' empty p shells aren't projected on, so their neighbours' counts and shares take in part of that weight.", "The empty d shell of Cs isn't projected on, so the other atoms' shares take in part of that weight.", "These states are calculated without spin–orbit coupling, which would split Cs 5p and Sn 5p.", "The remaining notes are on the crystal's structure and ground state.", "The gap of a halide in r²SCAN+rVV10 is typically 25 to 35% too narrow, by our tests.", "With spin–orbit coupling a gap in r²SCAN+rVV10 is usually too narrow, so it needn't be nearer the real one than the gap without."], "values": {"filled_shells": {"Cs 5p": {"electrons_per_atom": 6.0, "centre_eV": -8.98, "lower_mark_eV": -9.0, "upper_mark_eV": -8.9}, "K 3p": {"electrons_per_atom": 6.0, "centre_eV": -14.93, "lower_mark_eV": -15.0, "upper_mark_eV": -14.9}, "Sn 5s": {"electrons_per_atom": 1.9, "centre_eV": -5.7, "lower_mark_eV": -9.8, "upper_mark_eV": -1.1}, "Sn 5p": {"electrons_per_atom": 1.4, "centre_eV": null, "lower_mark_eV": null, "upper_mark_eV": -2.9}, "Cl 3p": {"electrons_per_atom": 5.6, "centre_eV": -3.86, "lower_mark_eV": -5.6, "upper_mark_eV": -2.9}}, "shares_within_0.3_eV_of_the_valence_band_top_percent": {"Cl 3p": 49, "Sn 5s": 39, "Sn 5p": 9, "the rest": 3}, "shares_within_0.3_eV_of_the_conduction_band_bottom_percent": {"Sn 5p": 80, "Cl 3p": 4, "Sn 5s": 1, "the rest": 15}, "shares_of_the_highest_filled_state_percent": {"Cl 3p": 52, "Sn 5s": 41, "Sn 5p": 5, "the rest": 2}, "shares_of_the_lowest_empty_state_percent": {"Sn 5p": 82, "Cl 3p": 2, "the rest": 17}}, "structure": {"cell": {"a": 5.484, "c": 27.827}, "sites": [["Cs", "4e", 0, 0, 0.1792], ["K", "2a", 0, 0, 0], ["Sn", "4e", 0, 0, 0.4013], ["Cl", "2b", 0, 0, 0.5], ["Cl", "4e", 0, 0, 0.3006], ["Cl", "8g", 0, 0.5, 0.0906]], "relaxed_in": "r²SCAN+rVV10", "starting_structure": "a calculated one from the Alexandria database"}, "ground_state": {"method": "r²SCAN+rVV10", "program": "our DFT code", "energy_above_hull_meV_per_atom": 73, "magnetic_order": "none"}, "notes_on_the_results": {"notes": ["Part of Sn 5p lies far down, among the s bands, which pull its lower mark down to −16.4 eV, and can pull its centre too, which comes out at −6.90 eV, so neither is given as a value.", "The highest energy at which Cs 5p holds most of the states is −8.89 eV, with no empty range between that and the next filled states. The highest energy at which K 3p holds most of the states is −14.89 eV, and the next band begins 5.80 eV above that."]}, "run_times": {"this_property": ["Our DFT code, r²SCAN+rVV10 single point with density of states (12 atoms, 5×5×5 k-mesh, 11×11×11 k-mesh for the density of states): 28 s on 16 vCPUs (Intel Xeon)."]}}